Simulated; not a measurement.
{"formula": "ZnGeO3", "space_group": "Pnma", "property": "Seebeck coefficient against doping and temperature", "of": {"carriers": "electrons"}, "method": {"name": "Boltzmann equation at a constant relaxation time, on r²SCAN's bands with spin–orbit coupling", "program": "The DFT code and BoltzTraP2 26.3.1"}, "notes": ["BoltzTraP2 interpolated the bands from 141 k-points that symmetry leaves distinct, and misses further points near the edges by about 1 meV.", "Each mass is that of one parabolic band with as many electrons and the same conductivity or Seebeck coefficient.", "The values without an axis are for grains of all orientations side by side.", "While one sign of carrier conducts, the coefficient depends on how the relaxation time changes with energy, and not on its length. The second set of values has scattering in proportion to the density of states, which in doped crystals missed measurements by more, nearly always falling short, and sometimes had the wrong sign.", "The highest power factor is sought among the dopings of 10¹⁷ to 10²¹ per cm³ that give the coefficient the carriers' own sign, and leave the Fermi level within 0.5 eV of the gap.", "Doping only moves the Fermi level in the static crystal's bands, which is crude at 10²¹ per cm³. Phonon drag and polarons are left out, and whether the crystal can be so doped or so heated isn't calculated.", "The remaining notes are on the crystal's structure and ground state.", "The gap in r²SCAN is typically 20 to 30% too narrow, by our tests."], "caution": "Some of these results are doubtful; see the notes after them.", "values": {"net_doping_per_cm3": [1e+18, 1e+19, 1e+20, 1e+21], "seebeck_coefficient_microvolt_per_K": {"300 K": [-319, -140, -37, null], "600 K": [-409, -218, -73, null], "900 K": [-463, -269, -105, null]}, "seebeck_coefficient_with_scattering_by_density_of_states_microvolt_per_K": {"300 K": [-270, -103, -20, null], "600 K": [-358, -172, -41, null], "900 K": [-410, -218, -64, null]}, "seebeck_coefficient_by_axis_microvolt_per_K": {"a": {"300 K": [-319, -140, -37, null], "600 K": [-409, -218, -73, null], "900 K": [-463, -269, -105, null]}, "b": {"300 K": [-319, -140, -37, null], "600 K": [-409, -218, -73, null], "900 K": [-463, -269, -106, null]}, "c": {"300 K": [-319, -140, -38, null], "600 K": [-409, -219, -74, null], "900 K": [-464, -270, -106, null]}}, "conductivity_over_relaxation_time_1e18_per_ohm_m_s": {"300 K": [0.11, 1.1, 9.3, null], "600 K": [0.1, 1.0, 9.2, null], "900 K": [0.099, 0.98, 8.9, null]}, "conductivity_over_relaxation_time_by_axis_1e18_per_ohm_m_s": {"a": {"300 K": [0.1, 1.0, 9.0, null], "600 K": [0.1, 0.98, 8.9, null], "900 K": [0.096, 0.95, 8.6, null]}, "b": {"300 K": [0.11, 1.1, 9.7, null], "600 K": [0.11, 1.1, 9.6, null], "900 K": [0.1, 1.0, 9.3, null]}, "c": {"300 K": [0.11, 1.0, 9.2, null], "600 K": [0.1, 1.0, 9.1, null], "900 K": [0.097, 0.96, 8.8, null]}}, "fermi_level_above_the_conduction_band_bottom_eV": {"300 K": [-0.03, 0.05, 0.28, null], "600 K": [-0.12, 0.02, 0.27, null], "900 K": [-0.22, -0.03, 0.26, null]}, "conductivity_mass_in_electron_masses": {"300 K": [0.26, 0.27, 0.3, null], "600 K": [0.27, 0.28, 0.31, null], "900 K": [0.29, 0.29, 0.32, null]}, "seebeck_mass_in_electron_masses": {"300 K": [0.26, 0.26, 0.27, null], "600 K": [0.26, 0.26, 0.27, null], "900 K": [0.26, 0.27, 0.28, null]}, "highest_power_factor_over_relaxation_time_1e10_W_per_m_K2_s": {"300 K": 2.1, "600 K": 5.7, "900 K": 10}, "doping_at_that_power_factor_per_cm3": {"300 K": 1e+19, "600 K": 3e+19, "900 K": 6e+19}, "seebeck_coefficient_at_that_power_factor_microvolt_per_K": {"300 K": -130, "600 K": -135, "900 K": -135}, "gap_of_these_bands_eV": 2.76}, "structure": {"cell": {"a": 5.073, "b": 7.314, "c": 4.992}, "sites": [["Zn", "4c", 0.0393, 0.25, 0.4951], ["Ge", "4a", 0, 0, 0], ["O", "4c", 0.4419, 0.25, 0.6142], ["O", "8d", 0.191, 0.5608, 0.6849]], "relaxed_in": "r²SCAN", "starting_structure": "a calculated one from the Materials Cloud three-dimensional crystals database, as copied in the data set Massive Atomic Diversity"}, "ground_state": {"method": "r²SCAN", "program": "dft", "energy_above_hull_meV_per_atom": 100, "magnetic_order": "none"}, "notes_on_the_results": {"notes": ["The bands have a gap of 2.76 eV, against a gap of 2.76 eV without spin–orbit coupling.", "Within 0.3 eV of their bottom, the conduction bands have minima at Γ (one valley).", "A null Seebeck coefficient at one doping is where the Fermi level would lie over 0.5 eV beyond the gap, which wasn't calculated.", "The remaining notes are on the crystal's structure and ground state.", "Another structure of this formula, one from the Materials Project in space group R-3, lies 84 meV per atom below the crystal."], "on_the_method": {"known_error": "In our only tests with gaps over 1 eV in r²SCAN, on three oxides and TiCoSb, whose gaps reach 2.2 eV, it fell short of all 14 measured coefficients, typically by a third."}}, "run_times": {"this_property": ["r²SCAN+SOC single point with band energies, 3 runs (20 atoms, 72 k-points): from 19 s (bands at 25 k-points) to 32 s (bands at 94 k-points) on 16 vCPUs (AMD EPYC), summing to 75 s.", "BoltzTraP2, band interpolation and Boltzmann transport (20 atoms, 14 bands, 141 irreducible k-points): 5 s on 4 vCPUs (AMD EPYC).", "BoltzTraP2, band interpolation and search for valleys (20 atoms, 14 bands, 141 irreducible k-points): 2 s on 4 vCPUs (AMD EPYC).", "Together these used 20 vCPU-minutes."]}}